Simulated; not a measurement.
{"formula": "RbK2InI4", "space_group": "P2/m", "property": "refractive index and optical absorption", "method": {"name": "r²SCAN+rVV10 by independent particles, moved to HSE06's gap, without excitons, local fields, phonons or spin–orbit coupling", "program": "dft", "known_error": "In our tests on 54 crystals with direct gaps over 1.2 eV, it missed the refractive index measured below the gap by 3% on average, while Abbe numbers were about a quarter too high, and absorption near the edge was often only half the measured."}, "notes": ["If p, d or f levels of I form a band edge, spin–orbit coupling mixes them, which can shrink the spread between polarisations.", "The onsets share the error of HSE06's gap. In our tests on 31 oxides and halides of Zn, Cd, Ga, In, Ge, Sn or Sb, HSE06's gap was nearly always narrower than the measured one, by 0.55 eV on average.", "Coordinates of k are in the reciprocal axes of the conventional cell.", "The remaining notes are on the crystal's structure and ground state.", "The gap of a halide in r²SCAN+rVV10 is typically 25 to 35% too narrow, by our tests."], "caution": "Some of these results are doubtful; see the notes after them.", "values": {"refractive_index_at_long_wavelengths": 1.9, "electronic_permittivity": 3.61, "refractive_index_at_589_nm": 1.98, "refractive_index_at_589_nm_by_polarisation": {"nearly perpendicular to the bc plane": 1.97, "along b": 1.98, "at 6° from c": 1.99}, "birefringence_at_long_wavelengths": 0.011, "birefringence_at_589_nm": 0.013, "abbe_number": 15, "onset_of_direct_absorption_at_1_per_μm_eV": 3.7, "onset_above_band_gap_eV": 0.06, "onset_of_direct_absorption_at_10_per_μm_eV": 4.09, "direct_absorption_at_589_nm_per_μm": 0, "efficiency_of_an_ideal_solar_cell_0.5_μm_thick_by_direct_absorption_percent": 0.5}, "structure": {"cell": {"a": 8.626, "b": 4.984, "c": 8.682, "beta": 109.35}, "sites": [["Rb", "1a", 0, 0, 0], ["K", "1f", 0, 0.5, 0.5], ["K", "1g", 0.5, 0, 0.5], ["In", "1e", 0.5, 0.5, 0], ["I", "2m", 0.2552, 0, 0.7468], ["I", "2n", 0.2591, 0.5, 0.2576]], "relaxed_in": "r²SCAN+rVV10", "starting_structure": "a calculated one from the Alexandria database"}, "ground_state": {"method": "r²SCAN+rVV10", "program": "dft", "energy_above_hull_meV_per_atom": 24, "magnetic_order": "none"}, "notes_on_the_results": {"notes": ["Every transition is moved up by 0.41 eV, which makes the least direct gap 3.68 eV, as in HSE06. The band gap in HSE06 is 3.64 eV, and without phonons nothing is absorbed between the two.", "The transition across r²SCAN+rVV10's least direct gap, at the zone-boundary point k = (0, 0, 0.5), is allowed: its Kane energy 2|p|²/m is 1.49 eV, as a mean over polarisations.", "Some polarisation reaches 1 per μm at 3.68 eV, and at 4.02 eV all of them do, a spread of 0.34 eV. The first polarisation lies at 54° from a and the last along b, 90° apart.", "Up to 11 eV, the mean ε₂, smoothed by 0.1 eV, has peaks of 3.7 at 4.6 eV, 5.5 at 5.6 eV and 4.1 at 7.7 eV.", "Spin–orbit coupling, which is left out, narrows the least direct gap by 0.10 eV, and may move the onsets by as much."]}, "run_times": {"this_property": ["HSE06 single point with band energies (8 atoms, 16 k-points, bands at 2 k-points): 11 s on 16 vCPUs (Intel Xeon).", "r²SCAN+rVV10 single point with independent-particle optics (8 atoms, 54 k-points, 113 bands, k·p interpolation between the k-points): 68 s on 4 vCPUs (Intel Xeon).", "r²SCAN+rVV10 single point with independent-particle optics (8 atoms, 54 k-points, 1 k-point for the optics, 23 empty bands): 32 s on 4 vCPUs (Intel Xeon).", "Together these used 9.6 vCPU-minutes."]}}